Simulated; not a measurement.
{"formula": "TlBa4SbO8", "space_group": "Cmmm", "property": "band gap", "method": {"name": "HSE06, without phonons or spin–orbit coupling, but for the values that name the coupling", "program": "dft", "known_error": "In our tests on 31 oxides and halides of Zn, Cd, Ga, In, Ge, Sn or Sb, HSE06's gap was nearly always narrower than the measured one, by 0.55 eV on average."}, "notes": ["HSE06's band edges were sought on its k-mesh, at points where the ground state's bands lie at or near their edges, and where its own levels pointed to a narrower gap. So a place that symmetry doesn't fix is usually taken from those bands, and is only rough.", "The change that spin–orbit coupling makes to the gap is from HSE06 made self-consistent with it.", "Coordinates of k are in the reciprocal axes of the conventional cell."], "structure": {"cell": {"a": 6.05, "b": 13.126, "c": 6.068}, "sites": [["Tl", "2a", 0, 0, 0], ["Ba", "4i", 0, 0.3567, 0], ["Ba", "4j", 0, 0.1448, 0.5], ["Sb", "2c", 0.5, 0, 0.5], ["O", "4i", 0, 0.1628, 0], ["O", "4j", 0, 0.3454, 0.5], ["O", "8o", 0.268, 0, 0.27]], "relaxed_in": "r²SCAN", "starting_structure": "a calculated one, made by putting other elements into a structure from the Materials Project or the Crystallography Open Database and relaxing it with the learned potential PET-OMat"}, "values": {"band_gap_eV": 3.28, "gap_type": "indirect", "valence_top_at": "near k = (0.58, 0.02, 0.5)", "conduction_bottom_at": "Γ", "least_direct_gap_eV": 3.74, "least_direct_gap_at": "Γ", "band_gap_with_spin_orbit_eV": 3.27, "least_direct_gap_with_spin_orbit_eV": 3.73}, "ground_state": {"method": "r²SCAN", "program": "dft", "energy_above_hull_meV_per_atom": 0, "band_gap_eV": 2.51, "band_gap_with_spin_orbit_eV": 2.5, "magnetic_order": "none"}, "run_times": {"this_property": ["HSE06 single point with band energies, 2 runs (14 atoms): 13 s (3×3×3 k-mesh, bands at 1 k-point) and 23 s (36 k-points, bands at 4 k-points) on 16 vCPUs (Intel Xeon).", "HSE06+SOC single point with band energies (14 atoms, 3×3×3 k-mesh, bands at 1 k-point): 34 s on 16 vCPUs (AMD EPYC).", "Together these used 19 vCPU-minutes."]}}